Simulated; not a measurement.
{"material": "amorphous Si₅₈Ca₄₂ oxynitride with 37% N", "family": "silicate glasses and oxynitrides", "design": {"base": "Si", "second": "Ca", "second_percent": 42, "third": null, "third_percent": 0, "fourth": null, "fourth_percent": 0, "nitrogen": 37}, "nominal_atomic_percent": {"Ca": 18.0, "N": 21.14, "O": 36.0, "Si": 24.86}, "method": "The learned potential PET-MAD-S 1.6 cooled 6 melts of about 102 atoms (starting temperature 3600 to 4300 K) at 79 to 96 K/ps, with its pressure corrected to DFT's, to 45% of their starting temperature, and then to 300 K in a few ps. r²SCAN+rVV10 then relaxed each glass's atoms and volume at 0 K. Springs kept the hot anions from pairing. So fast a quench leaves more disorder than a real glass has, and the composition may really crystallise or unmix. VASP then calculated the cells in r²SCAN+rVV10 at one k-point, without spin. A cell counts as relaxed if no force is over 0.15 eV/Å. A learned potential proposes how the ions follow a strain or a field, and directions in which it slides are pinned. That can leave one cell's modulus a fifth too high. The moduli are Voigt's averages, an upper bound. Neighbours are counted within 1.32 times the cation's usual distance to its three nearest anions, and their means are over the cations. The mean bond length averages each kind of bond's median. The formation energy is from the elements' crystals and molecules, whose runs had their own cutoff and k-meshes, with no correction. The electrons' responses are plain r²SCAN's. The spectrum is of independent electrons on a finer mesh, with the empty bands raised by HSE06's shift. Tauc's line is fitted where α is 30,000 to 200,000 per cm, and no gap is given where it ends well below the cells' lowest transitions. The index is at 633 nm, from ε∞ in a finite field, with that spectrum's dispersion.", "check_against_measurements": {"summary": "Against measurements on dense films and bulk glasses of oxides and oxynitrides, this method's mean error, and its root-mean-square error in a change, were: density 1% low and 5% (45 cases); Young's modulus 18% low and 21% (29 cases); index 1% high and 3% (34 cases); dielectric constant κ 3% low and 37% (76 cases); Tauc gap 13% low and 23% (31 cases, and 1 with no value). Over amorphous materials of all sorts, they were 1% high and 2% for 50 bond lengths, and 1% high and 13% for 53 coordination numbers. No formation energy or thermal conductivity was compared.", "properties": {"density": {"bar": "met", "least_change_taken_as_resolved": "12%"}, "Young's modulus": {"bar": "missed, with an error in a change of 21% (23% among films), against a bar of 11% and 64% for predicting no change", "least_change_taken_as_resolved": "26%"}, "refractive index": {"bar": "missed, with an error in a change of 4.1% among films, against a bar of 3.5% and 19% for predicting no change", "least_change_taken_as_resolved": "7%"}, "dielectric constant κ": {"bar": "missed, with an error in a change of 37% (45% among films), against a bar of 15% and 90% for predicting no change", "least_change_taken_as_resolved": "45%"}, "Tauc gap": {"bar": "missed, with an error in a change of 23%, against a bar of 9% and 39% for predicting no change", "least_change_taken_as_resolved": "26%"}, "mean bond length": {"bar": "missed, with an error in a change of 2.7% among films, against a bar of 2% and 22% for predicting no change", "least_change_taken_as_resolved": "4%"}, "mean coordination number": {"bar": "missed, with an error in a change of 13% (15% among films), against a bar of 10% and 69% for predicting no change", "least_change_taken_as_resolved": "17%"}}}, "density_g_per_cm3": {"mean": 2.908, "standard_error": 0.018, "cells": 6}, "youngs_modulus_gpa": {"mean": 101.369, "standard_error": 6.082, "cells": 6}, "refractive_index": {"mean": 1.794, "standard_error": 0.008, "cells": 4}, "static_dielectric_constant": {"mean": 10.576, "standard_error": 0.771, "cells": 4}, "tauc_gap_ev": {"mean": 5.119, "standard_error": 0.016, "cells": 4}, "mean_coordination": {"mean": 4.878, "standard_error": 0.038, "cells": 6}, "mean_bond_length_angstrom": {"mean": 2.071, "standard_error": 0.007, "cells": 6}, "formation_energy_ev_per_atom": {"mean": -2.462, "standard_error": 0.007, "cells": 6}, "reuss_lower_bound_on_youngs_modulus_gpa": 86.137, "neighbours": {"Ca": {"N": {"number": 1.882, "median_distance_angstrom": 2.503}, "O": {"number": 4.218, "median_distance_angstrom": 2.396}}, "N": {"Ca": {"number": 1.592, "median_distance_angstrom": 2.503}, "Si": {"number": 2.277, "median_distance_angstrom": 1.709}}, "O": {"Ca": {"number": 2.1, "median_distance_angstrom": 2.396}, "Si": {"number": 1.43, "median_distance_angstrom": 1.65}}, "Si": {"N": {"number": 1.935, "median_distance_angstrom": 1.709}, "O": {"number": 2.065, "median_distance_angstrom": 1.65}}}, "spectrum": {"note": "Near and below the gap it includes the defect states that so fast a quench leaves.", "photon_energy_ev": [4.1, 4.6, 5.1, 5.6, 6.1, 6.6, 7.1, 7.6, 8.1], "epsilon_2": [0.001, 0.012, 0.04, 0.133, 0.424, 0.807, 1.355, 1.915, 2.476]}, "notes_on_the_results": {"remarks": ["HSE06's highest filled and lowest empty levels at Γ, which may be a defect's, lie 4.07, 4.11, 4.40, 4.36 eV apart in the cells. It puts the six levels on each side of the gap 1.01 eV further apart, on average, than r²SCAN does.", "Tauc's line is fitted to the cells' mean r²SCAN spectrum of independent electrons, raised by that much, where α is 30,000 to 200,000 cm⁻¹. α first reaches 10,000 cm⁻¹ at 5.35 eV and 100,000 cm⁻¹ at 6.45 eV.", "The cells' own indices are 1.813, 1.796, 1.791, 1.775, and those cells' mean density is 2.912 g/cm³."]}, "run_times": ["melt and quench on the learned potential PET-MAD-S 1.6 (with VASP's single points, to correct its pressure), 6 runs (96 to 105 atoms): 6,499 to 9,101 s each on 4 vCPUs (AMD EPYC).", "r²SCAN+rVV10 relaxation in VASP, 6 runs (96 to 105 atoms): 372 to 745 s each on 16 vCPUs (AMD EPYC).", "r²SCAN response to a field in VASP, 4 runs (96 to 105 atoms): 751 to 2,858 s each on 16 vCPUs (AMD EPYC, Intel Xeon).", "r²SCAN+rVV10 force constants in VASP, 4 runs (96 to 105 atoms): 460 to 1,428 s each on 16 vCPUs (AMD EPYC, Intel Xeon).", "r²SCAN+rVV10 elastic constants in VASP, 6 runs (96 to 105 atoms): 749 to 1,334 s each on 16 vCPUs (AMD EPYC, Intel Xeon).", "HSE06 levels in VASP, 4 runs (96 to 105 atoms): 130 to 263 s each on 16 vCPUs (AMD EPYC, Intel Xeon).", "r²SCAN optical spectrum in VASP, 4 runs (96 to 105 atoms): 668 to 969 s each on 16 vCPUs (AMD EPYC)."]}